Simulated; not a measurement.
{"formula": "Mg3In5", "space_group": "Cm", "property": "relaxed structure and formation energy", "method": {"name": "r²SCAN", "program": "dft", "known_error": "On alloys and other crystals with few anions or none in our tests, it missed measured formation enthalpies by 0.05 eV per atom and volumes by 1.5% on average. Its competing phases and elements may have used any of our builds. Put on one zero, their energies agreed within 0.13 meV per atom in nine of ten, but about one magnetic run in fifty ended in another state."}, "notes": ["The hull is built from a list of measured and predicted phases of these elements, in the same method. Most of those were relaxed by a learned potential and then loosely by DFT, which in a few left the potential's cell as it was.", "The states at the Fermi level are averaged over about 0.1 eV.", "A label such as Mg1 counts that element's sites, in the structure's order.", "The formation energy is relative to hcp Mg and tetragonal In."], "caution": "Some of these results are doubtful; see the notes after them.", "structure": {"cell": {"a": 6.086, "b": 16.514, "c": 8.108, "beta": 107.25}, "sites": [["Mg", "2a", 0, 0, 0], ["Mg", "2a", 0.3863, 0, 0.3608], ["Mg", "4b", 0.114, 0.1656, 0.6841], ["Mg", "4b", 0.2108, 0.2399, 0.3298], ["In", "2a", 0.418, 0, 0.7977], ["In", "2a", 0.8617, 0, 0.6288], ["In", "4b", 0.0705, 0.3485, 0.5992], ["In", "4b", 0.3512, 0.3036, 0.9682], ["In", "4b", 0.3951, 0.1263, 0.0839], ["In", "4b", 0.4031, 0.4084, 0.3043]], "relaxed_in": "r²SCAN", "before_relaxation": {"source": "a calculated one from the Alexandria database", "space_group": "Cm", "cell": {"a": 5.931, "b": 16.979, "c": 8.268, "beta": 105.92}, "sites": [["Mg", "2a", 0, 0, 0], ["Mg", "2a", 0.4333, 0, 0.3398], ["Mg", "4b", 0.16, 0.1717, 0.6699], ["Mg", "4b", 0.2364, 0.2385, 0.2911], ["In", "2a", 0.4645, 0, 0.769], ["In", "2a", 0.9187, 0, 0.6339], ["In", "4b", 0.1056, 0.3476, 0.5575], ["In", "4b", 0.3663, 0.3084, 0.9418], ["In", "4b", 0.4224, 0.1218, 0.0543], ["In", "4b", 0.4404, 0.4074, 0.3065]]}}, "values": {"formation_energy_eV_per_atom": -0.052, "energy_above_hull_meV_per_atom": 61, "cohesive_energy_eV_per_atom": 2.19, "band_gap_eV": 0.0, "states_at_fermi_level_per_eV_per_atom": 0.38, "unenhanced_sommerfeld_coefficient_mJ_per_K2_per_mol_of_atoms": 0.9, "density_g_per_cm3": 5.52, "volume_Å3_per_atom": 24.32, "magnetic_order": "none", "dimensions_of_bonding": 3, "is_polar": true, "nearest_neighbours_Å": {"Mg–In": 2.87, "In–In": 3.02}, "neighbours": {"Mg1": "9 In at 2.87 to 3.43 Å and 1 Mg at 3.16 Å", "Mg2": "10 In at 3.06 to 3.64 Å and 1 Mg at 3.16 Å", "Mg3": "9 In at 3.06 to 3.28 Å and 2 Mg at 3.33 and 3.54 Å", "Mg4": "8 In at 2.98 to 3.45 Å and 4 Mg (2 at 3.06, 1 at 3.33 and 1 at 3.54 Å) [distorted icosahedron]", "In1": "6 In at 3.15 to 3.37 Å and 5 Mg at 3.28 to 3.49 Å", "In2": "4 Mg (1 at 2.87, 1 at 3.06 and 2 at 3.10 Å) and 6 In at 3.03 to 3.37 Å", "In3": "6 Mg at 2.98 to 3.18 Å and 4 In (3 at 3.03 to 3.26 and 1 at 3.70 Å)", "In4": "7 In at 3.06 to 3.52 Å and 5 Mg at 3.18 to 3.45 Å", "In5": "5 In at 3.06 to 3.39 Å and 5 Mg at 3.08 to 3.25 Å", "In6": "5 In (4 at 3.02 to 3.16 and 1 at 3.70 Å) and 6 Mg (5 at 3.05 to 3.22 and 1 at 3.64 Å)"}, "lowest_mixture_of_other_formulas": [{"formula": "Mg3In4", "space_group": "Cmmm", "share_of_atoms": 0.625, "formation_energy_eV_per_atom": -0.123, "structure_is_by_analogy": true}, {"formula": "Mg2In5", "space_group": "P4/mbm", "share_of_atoms": 0.375, "formation_energy_eV_per_atom": -0.096, "structure_is_by_analogy": true}], "energy_above_that_mixture_meV_per_atom": 61}, "notes_on_the_results": {"notes": ["DFT reaches this structure both by itself and after a learned potential has taken the relaxation's first steps. No distortion of lower symmetry was looked for, except any that an order of spins or orbitals brings, so the crystal may be unstable against one.", "The crystal's relaxation moved far from the starting structure.", "Another structure of this formula, one from our own calculations in space group I4/mmm, lies 43 meV per atom below the crystal. That structure has a formation energy of −0.095 eV per atom and 23.5 Å³ per atom, and is listed with 8 atoms in its primitive cell. On its own mesh of k-points, that structure's gap is zero in r²SCAN.", "No moments survive from a start with parallel spins."]}, "run_times": {"relaxation_and_ground_state": ["The learned potential PET-MAD, first guess at the structure, which DFT may not use (16 atoms): 15 s on 4 vCPUs (AMD EPYC).", "r²SCAN single point, 3 runs (16 atoms): from 30 s (81 k-points, light settings) to 72 s (24 k-points, spin-polarised) on 4 vCPUs (Intel Xeon), summing to 2.5 min.", "r²SCAN single point, 2 runs (16 atoms): 17 s (81 k-points, spin-polarised, light settings) and 23 s (240 k-points) on 16 vCPUs (Intel Xeon).", "r²SCAN relaxation, 5 runs (16 atoms): from 21 s (45 k-points, 9 steps) to 87 s (120 k-points, 11 steps) on 16 vCPUs (Intel Xeon), summing to 5.1 min.", "r²SCAN single point with band energies (16 atoms, 120 k-points, bands at 186 k-points): 57 s on 16 vCPUs (Intel Xeon).", "Together these used 2.0 vCPU-hours."]}}